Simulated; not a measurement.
{"formula": "Ag3BO3", "space_group": "R-3c", "property": "point defect", "of": {"defect": "interstitial B"}, "method": {"name": "r²SCAN supercell at one k-point, searched from several starting structures in PBEsol, corrected for its size, and set against HSE06's band edges", "program": "VASP 6.6.1, with our DFT code for the band edges and the permittivity, and pydefect 0.10.1 for the correction"}, "notes": ["Charges from +3 to −1 were calculated, in a supercell of 56 atoms whose images lie 9.9 Å apart. There, at one mean-value k-point, away from Γ, VASP relaxed eight defect structures with PBEsol, and then, with r²SCAN, the best at each charge that the defect held. A relaxation stops, often at its first step in the second functional, once it is predicted to gain under 4 meV more in the first or 8 meV in the second, and that gain is counted. One that runs out of steps may have up to 50 meV left. The size correction (after Kumagai and Oba) uses a static permittivity of 9.0 to 14.2 by axis.", "Each charge's spin was chosen at a k-point that splits degenerate levels, and in PBEsol unless another came close there, so a higher one may be the true one. Only its likeliest places were calculated, so a lower one may have been missed. Only the nearest neighbours are listed, so longer bonds may be left out.", "The remaining notes are on the crystal's structure and ground state.", "r²SCAN puts Cu's and Ag's filled d levels too high, so such a compound's gap is typically 0.8 to 1.5 eV too narrow, and can close."], "caution": "Some of these results are doubtful; see the notes after them.", "structure": {"cell": {"a": 9.93, "c": 13.399}, "sites": [["Ag", "36f", 0.0025, 0.4945, 0.1232], ["B", "12c", 0, 0, 0.1252], ["O", "36f", 0.0093, 0.143, 0.1247]], "relaxed_in": "r²SCAN", "starting_structure": "a measured one from the Crystallography Open Database"}, "values": {"stable_charges": null, "transition_levels": null, "formation_energy_with_fermi_level_at_valence_band_top_eV": null, "formation_energy_with_fermi_level_in_mid_gap_eV": null}, "ground_state": {"method": "r²SCAN", "program": "our DFT code", "energy_above_hull_meV_per_atom": 0, "magnetic_order": "none"}, "notes_on_the_results": {"notes": ["The band edges are HSE06's, by our DFT code, 2.2 eV apart. Aligned by the mean electrostatic potential, HSE06's valence-band top lies 0.73 eV below r²SCAN's, and its conduction-band bottom 0.28 eV above r²SCAN's, whose gap is 1.20 eV with the supercell's settings. Unless it is said below, a deep level stays put while those edges move, so its depth changes by that edge's shift.", "The defect's levels aren't settled, since at a charge of +3, +1 and −1 the whole cell rearranged. Started from the same rearrangement, the perfect supercell gains nothing that matters in PBEsol, so the rearrangement is the defect's own, and reaches too far for this cell.", "The study goes on without counting those runs of the defect, so none of the numbers below is settled. That leaves no calculated state at a charge of +3 and −1, though one there may be stable. It may lie far lower, so any formation energy below may be far too high, and any charge beyond those that were calculated is a guess. As the Fermi level rises through the gap, the defect's charge goes from +1 to 0. (+1/0) lies 1.62 eV above the valence-band top and 0.59 eV below the conduction-band bottom.", "At a charge of +1, it has 1 O at 1.32 Å, and one Ag atom has moved 1.0 Å towards it. At a charge of 0, with one unpaired electron, it has 1 O at 1.32 Å, and 2 Ag atoms have moved 0.9 to 1.2 Å off their sites.", "Formation energy, not settled: 6.96 eV with the Fermi level in mid-gap (5.86 eV at the valence-band top and 7.48 eV at the conduction-band bottom), with a chemical potential, counted from the element at 0 K, of −5.99 eV for B, in equilibrium with solid Ag₃O from the Materials Project and solid Ag₃B₅O₉ from the Materials Project. By these energies the crystal can't form from O₂ at 1000 K and 1 bar (−1.10 eV for O), so the growth that needs the least of that gas is taken, whether or not it is the best.", "At a charge of 0 the defect can capture a hole from the valence-band top, which frees 1.62 eV. Its luminescence isn't settled, since its levels aren't, so these numbers are only for information. The atoms then move, by 11.3 amu^½ Å in mass-weighted distance, and give 0.31 eV to phonons, so the emission peaks at 1.31 eV. Of that relaxation, 0.19 eV is the correction for the cell's size, mostly for the ions' polarisation beyond it. The motion and its forces are only those within the cell. By the forces that set off that motion, the phonons' mean energy is 77 meV, and so the Huang–Rhys factor is 4.0. That makes the band 0.37 eV wide at half its height in the cold, and 0.39 eV at 300 K. The two states' parabolas cross 1.4 eV up, which is the classical barrier to capture without light. Any error in HSE06's gap passes into these energies.", "At a charge of +3, +1 and −1 at least one starting structure didn't settle, or rearranged the whole cell, and is left out.", "These further numbers aren't settled. States at a charge of +3, +1 and −1 aren't counted, since the whole cell rearranged. If they are counted, then by r²SCAN's own states, at +3, +2, +1, 0 and −1, (+3/+1) lies 0.48 eV above the valence-band top, and the uncounted state at a charge of −1 misses being stable by 0.21 eV. The formation energy in mid-gap is then 5.46 eV, under the conditions of growth that favour the defect most."], "on_the_method": {"known_error": "This sort of defect wasn't checked systematically, but donors' levels deeper than 0.1 eV were 0.4 eV from measured ones on average, and anion vacancies' 0.6 eV; formation energies were 0.5 eV off for Schottky and Frenkel pairs, nearly all in halides, and a like calculation of neutral oxygen vacancies was 0.8 eV off."}}, "run_times": {"this_property": ["Our DFT code, r²SCAN single point (28 atoms, 32 k-points): 12 s on 4 vCPUs (AMD EPYC).", "Our DFT code, HSE06 single point with band energies (28 atoms, 50 k-points, bands at 2 k-points): 3.4 min on 16 vCPUs (AMD EPYC).", "Our DFT code, r²SCAN single point with band energies (28 atoms, 54 k-points, bands at 4 k-points): 17 s on 4 vCPUs (AMD EPYC).", "Our DFT code, r²SCAN DFPT Γ-point phonons, permittivity and Born charges with their ground state (28 atoms, 80 k-points, further k-points of its own for the field's response): 3.0 min on 16 vCPUs (AMD EPYC).", "pydefect, finite-size charge corrections, 15 runs: 2 to 3 s each on 4 vCPUs (AMD EPYC), summing to 41 s.", "Its runs, timed or not, include those on the perfect crystal, and any on an element, but not those behind its hull of competing phases."]}}